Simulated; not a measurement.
{"formula": "Li3Sb2(PO4)3", "space_group": "P2_1/c", "property": "relaxed structure and formation energy", "method": {"name": "r²SCAN", "program": "dft", "known_error": "On oxides and halides in our tests, it missed measured formation enthalpies by 0.07 eV per atom and volumes by 1% on average. Its competing phases and elements may have used any of our builds. Put on one zero, their energies agreed within 0.13 meV per atom in nine of ten, but about one magnetic run in fifty ended in another state."}, "notes": ["DFT took every step of the relaxation. No distortion of lower symmetry was looked for, except any that an order of spins or orbitals brings, so the crystal may be unstable against one.", "The values with spin–orbit coupling rest on a further run, with no atom moved. All the others leave it out.", "The hull is built from a list of measured and predicted phases of these elements, in the same method. Most of those were relaxed by a learned potential and then loosely by DFT, which in a few left the potential's cell as it was.", "A label such as Li1 counts that element's sites, in the structure's order.", "The formation energy is relative to bcc Li, rhombohedral Sb, black P (measured enthalpies usually start from red P or else from white P, which lies higher) and O₂ molecules.", "The gap in r²SCAN is typically 20 to 30% too narrow, by our tests."], "caution": "Some of these results are doubtful; see the notes after them.", "values": {"formation_energy_eV_per_atom": -2.2, "energy_above_hull_meV_per_atom": 50, "cohesive_energy_eV_per_atom": 4.9, "band_gap_eV": 4.3, "gap_is_direct": false, "least_direct_gap_eV": 4.32, "density_g_per_cm3": 3.54, "volume_Å3_per_atom": 12.89, "magnetic_order": "none", "formation_energy_with_spin_orbit_eV_per_atom": -2.196, "band_gap_with_spin_orbit_eV": 4.26, "least_direct_gap_with_spin_orbit_eV": 4.28, "dimensions_of_bonding": 3, "is_polar": false, "nearest_neighbours_Å": {"P–O": 1.49, "Li–O": 1.92, "Sb–O": 2.02}, "neighbours": {"Li1": "5 O (4 at 1.92 to 2.11 and 1 at 2.52 Å)", "Li2": "7 O at 1.95 to 2.77 Å", "Li3": "4 O (3 at 1.93 to 1.98 and 1 at 2.30 Å) [LiO₄, with angles of 85 to 143°]", "Sb1": "5 O (4 at 2.02 to 2.33 and 1 at 2.61 Å) [1 more O at 2.96 Å]", "Sb2": "6 O (4 at 2.02 to 2.25 and 2 at 2.85 to 2.90 Å) [1 more O at 3.10 Å]", "P1, P2 and P3": "4 O at 1.49 to 1.60 Å", "O1 and O2": "1 P at 1.54 to 1.56 Å, 1 Li at 2.03 to 2.11 Å and 1 Sb at 2.02 to 2.06 Å", "O3": "1 P at 1.55 Å, 2 Li at 2.06 and 2.15 Å and 1 Sb at 2.33 Å", "O4": "1 P at 1.50 Å and 1 Li at 1.95 Å", "O5 and O7": "1 P at 1.49 to 1.52 Å, 1 Li at 1.92 to 1.93 Å and 1 Sb at 2.61 to 2.85 Å", "O6, O8 and O9": "1 P at 1.54 to 1.57 Å, 1 Sb at 2.02 to 2.25 Å and 1 Li at 2.27 to 2.52 Å", "O10": "1 P at 1.60 Å, 1 Sb at 2.06 Å and 2 Li at 2.30 and 2.77 Å", "O11": "1 P at 1.55 Å, 2 Li at 1.98 and 2.54 Å and 1 Sb at 2.18 Å", "O12": "1 P at 1.53 Å, 2 Li at 1.95 Å and 1 Sb at 2.90 Å"}, "shortest_distances_of_other_pairs_Å": {"Li–P": 2.75, "Li–Li": 2.91, "Li–Sb": 3.14, "Sb–P": 3.17}, "lowest_mixture_of_other_formulas": [{"formula": "SbPO4", "space_group": "P2_1/m", "share_of_atoms": 0.6, "formation_energy_eV_per_atom": -2.025, "structure_is_from": "the Materials Project"}, {"formula": "Li3PO4", "space_group": "Pmn2_1", "share_of_atoms": 0.4, "formation_energy_eV_per_atom": -2.588, "structure_is_from": "the Materials Project"}], "energy_above_that_mixture_meV_per_atom": 50}, "structure": {"cell": {"a": 8.693, "b": 9.338, "c": 15.597, "beta": 125.47}, "sites": [["Li", "4e", 0.1309, 0.2784, 0.3044], ["Li", "4e", 0.2881, 0.1238, 0.1835], ["Li", "4e", 0.3256, 0.7143, 0.225], ["Sb", "4e", 0.1794, 0.5773, 0.427], ["Sb", "4e", 0.3507, 0.499, 0.079], ["P", "4e", 0.0595, 0.2285, 0.9813], ["P", "4e", 0.2155, 0.5217, 0.8301], ["P", "4e", 0.4597, 0.0948, 0.8237], ["O", "4e", 0.0223, 0.137, 0.05], ["O", "4e", 0.092, 0.1272, 0.9137], ["O", "4e", 0.1117, 0.0847, 0.2361], ["O", "4e", 0.0922, 0.6408, 0.8222], ["O", "4e", 0.0917, 0.6682, 0.0917], ["O", "4e", 0.252, 0.2009, 0.5676], ["O", "4e", 0.3362, 0.0876, 0.863], ["O", "4e", 0.31, 0.4267, 0.9292], ["O", "4e", 0.3372, 0.5347, 0.5913], ["O", "4e", 0.384, 0.5906, 0.8298], ["O", "4e", 0.3885, 0.509, 0.2297], ["O", "4e", 0.4747, 0.2466, 0.793]], "relaxed_in": "r²SCAN", "before_relaxation": {"source": "a calculated one from the Materials Project", "space_group": "P2_1/c", "cell": {"a": 9.168, "b": 9.204, "c": 15.92, "beta": 125.08}, "sites": [["Li", "4e", 0.1101, 0.2317, 0.3159], ["Li", "4e", 0.2847, 0.1054, 0.2009], ["Li", "4e", 0.3252, 0.7226, 0.2435], ["Sb", "4e", 0.1623, 0.5463, 0.4014], ["Sb", "4e", 0.3444, 0.5406, 0.0948], ["P", "4e", 0.0449, 0.2396, 0.9913], ["P", "4e", 0.24, 0.5879, 0.8348], ["P", "4e", 0.4366, 0.1006, 0.8365], ["O", "4e", 0.0606, 0.1314, 0.07], ["O", "4e", 0.1219, 0.1703, 0.9337], ["O", "4e", 0.1238, 0.0419, 0.2649], ["O", "4e", 0.1438, 0.7351, 0.7915], ["O", "4e", 0.1488, 0.7135, 0.0906], ["O", "4e", 0.1624, 0.126, 0.5513], ["O", "4e", 0.2606, 0.0984, 0.8324], ["O", "4e", 0.3003, 0.5595, 0.9455], ["O", "4e", 0.4023, 0.5861, 0.5493], ["O", "4e", 0.4049, 0.597, 0.8279], ["O", "4e", 0.438, 0.53, 0.2747], ["O", "4e", 0.4444, 0.2464, 0.7919]]}}, "notes_on_the_results": {"notes": ["The crystal's relaxation moved far from the starting structure.", "Through its 5 O, Li1 shares edges with 1 Sb and 1 P, and corners with 1 Li (Li–O–Li 101°), 2 Sb and 3 P. Through its 7 O, Li2 shares a face with 1 Sb, edges with 1 Li, 1 Sb and 3 P, and corners with 2 Li, 2 Sb and 1 P. Through its 4 O, Li3 shares a face with 1 Sb, an edge with 1 Li, and corners with 1 Li (Li–O–Li 99°), 1 Sb and 4 P. Through its 5 O, Sb1 shares edges with 2 Li, and corners with 2 Li and 5 P. Through its 6 O, Sb2 shares faces with 2 Li, and corners with 3 Li and 6 P. Through its 4 O, P1 shares an edge with 1 Li, and corners with 2 Li and 4 Sb. Through its 4 O, P2 shares edges with 2 Li, and corners with 2 Li and 3 Sb. Through its 4 O, P3 shares an edge with 1 Li, and corners with 4 Li and 4 Sb.", "Started from a learned potential's guess instead, DFT ends with 68 of the 80 atoms over 0.15 Å from the places that are given, by up to 1.03 Å for O, in a cell that is strained by up to 7%. That is 147 meV higher for all 80 atoms together, though on another k-mesh.", "Another structure of this formula, one from the Materials Project in space group P2_1/c too but with its atoms arranged differently, lies 5 meV per atom below the crystal. That structure has a formation energy of −2.205 eV per atom and 13.0 Å³ per atom, and is listed with 80 atoms in its primitive cell. On its own mesh of k-points, that structure's gap is 4.2 eV in r²SCAN.", "No moments survive from a start with parallel spins.", "The band gap is indirect, from a point near k = (0.4, 0, −0.44) to the zone-boundary point k = (0.5, 0, −1). At their nearest, the two edges' k-points lie 0.24 Å⁻¹ apart. The least direct gap lies at a point near k = (0.4, 0, −0.5). Here k is in the reciprocal axes of the conventional cell."]}, "run_times": {"relaxation_and_ground_state": ["The learned potential PET-MAD, first guess at the structure, which DFT may not use (80 atoms): 58 s on 4 vCPUs (Intel Xeon).", "r²SCAN single point, 5 runs (80 atoms): from 13 s (8 k-points) to 33 s (40 k-points) on 16 vCPUs, summing to 2.0 min.", "r²SCAN relaxation, 4 runs (80 atoms): from 16 s (8 k-points, 2 steps) to 2.1 min (8 k-points, 29 steps) on 16 vCPUs (Intel Xeon), summing to 3.9 min.", "r²SCAN single point with band energies, 3 runs (80 atoms, 12 k-points): from 61 s (bands at 51 k-points) to 89 s (bands at 56 k-points) on 16 vCPUs (Intel Xeon), summing to 3.6 min.", "r²SCAN+SOC single point with band energies (80 atoms, 8 k-points, bands at 15 k-points): 1.7 min on 16 vCPUs (Intel Xeon).", "Together these used 3.0 vCPU-hours."]}}